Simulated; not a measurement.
{"formula": "Zn0.75Mn0.25Se", "space_group": "F-43m", "property": "random alloy", "of": {"alloy": "Zn1-xMnxSe", "x": 0.25}, "method": {"name": "r²SCAN on a special quasirandom cell of 64 atoms, at 0 K and without the entropy of mixing; the gap is HSE06's without spin–orbit coupling, from that cell's highest filled level to its lowest empty one", "program": "The DFT code, and icet 4.0 for the arrangement", "known_error": "In our tests on eight chalcogenides of divalent manganese, HSE06 missed the measured gap by 0.3 eV on average, and was about 1 eV too narrow in the one oxide."}, "notes": ["The gap is that of one small arrangement, whose outermost levels may lie on a few atoms, so it can differ in a larger cell.", "The cell's spins were started in the antiferromagnetic order that was found for MnSe. No other start was tried, so a lower state may exist, and a real alloy's spins may be disordered. The mixing energy is taken from each end member's own lowest state, which for ZnSe has no moments.", "Without a U, r²SCAN's gap in a compound with moments on an open d shell can be several times too narrow, or missing.", "r²SCAN can choose the wrong magnetic order for an end member, or give one to a crystal that really has none.", "The distances are means over each shared site's 4 nearest atoms."], "caution": "Some of these results are doubtful; see the notes after them.", "structure": {"cell": {"a": 5.714}, "sites": [[{"Zn": 0.75, "Mn": 0.25}, "4a", 0, 0, 0], ["Se", "4c", 0.25, 0.25, 0.25]], "relaxed_in": "r²SCAN", "starting_structure": "one between the relaxed ZnSe and MnSe, both begun in the structure of ZnSe, which is a measured one from the Crystallography Open Database"}, "values": {"band_gap_eV": 2.51, "mixing_energy_meV_per_atom": 8.9, "interaction_parameter_eV_per_shared_site": 0.095, "formation_energy_eV_per_atom": -0.864, "net_spin_moment_μB_per_atom": 0.0, "mean_sizes_of_spin_moments_in_atomic_spheres_μB": {"Mn": 4.25}, "density_g_per_cm3": 5.05, "volume_Å3_per_atom": 23.32, "volume_above_vegards_law_percent": 0.2, "mean_nearest_neighbour_distances_Å": {"Zn–Se": 2.46, "Mn–Se": 2.52}}, "ground_state": {"method": "r²SCAN", "program": "dft", "energy_above_hull_meV_per_atom": 9}, "notes_on_the_results": {"notes": ["The search for the arrangement kept half of the Mn atoms on the sites of each direction of spin, as a random alloy has them on average.", "The structure is the supercell's average, in ZnSe's symmetry, and the atoms lie up to 0.10 Å from its sites. A learned potential took the relaxation's first steps, and DFT finished it.", "The formation energy is relative to antiferromagnetic δ-Mn (lower in r²SCAN than its usual form), hcp Zn and trigonal Se.", "The MnSe on the hull lies 40 meV per atom below its usual form, which is in space group Fm-3m (COD 1541251).", "Another structure of this formula, one built by analogy with a form of MgZn₃Se₄, in space group I-42m, lies 4 meV per atom above the crystal, which counts as a tie, and has nearly the same volume."]}, "run_times": {"this_property": ["r²SCAN single point, 2 runs (2 atoms): 5 s (6×6×6 k-mesh, spin-polarised) and 5 s (9×9×9 k-mesh) on 4 vCPUs (Intel Xeon).", "r²SCAN single point (64 atoms, 36 k-points, spin-polarised): 9.5 min on 16 vCPUs (Intel Xeon).", "r²SCAN relaxation (2 atoms, 6×6×6 k-mesh, 4 steps): 4 s on 4 vCPUs (Intel Xeon).", "r²SCAN relaxation (64 atoms, 8 k-points, spin-polarised, 4 steps): 1.9 min on 16 vCPUs (Intel Xeon).", "r²SCAN single point with band energies, 2 runs (2 atoms, 6×6×6 k-mesh): 4 s (bands at 51 k-points) and 4 s (bands at 2 k-points) on 4 vCPUs (Intel Xeon).", "r²SCAN single point with band energies, 2 runs (64 atoms, 36 k-points, spin-polarised): 14 min (bands at 55 k-points) and 14 min (bands at 15 k-points) on 16 vCPUs (Intel Xeon).", "The learned potential PET-OMat, first guess at the structure, which DFT may not use (2 atoms): 12 s on 4 vCPUs (AMD EPYC).", "r²SCAN single point, 12 runs (spin-polarised): from 5 s (2 atoms, 6×6×6 k-mesh) to 17 s (8 atoms, 256 k-points) on 4 vCPUs (AMD EPYC), summing to 92 s.", "r²SCAN relaxation, 3 runs (spin-polarised): from 7 s (2 atoms, 7×7×7 k-mesh, 5 steps) to 15 s (8 atoms, 75 k-points, 4 steps) on 4 vCPUs (AMD EPYC), summing to 32 s.", "r²SCAN single point with band energies (8 atoms, 256 k-points, bands at 50 k-points, spin-polarised): 11 s on 16 vCPUs (AMD EPYC).", "r²SCAN single point with band energies (8 atoms, 256 k-points, bands at 20 k-points, spin-polarised): 18 s on 4 vCPUs (AMD EPYC).", "The learned potential PET-OMat, relaxations of the shaken end members, with the choice of their supercell (64 atoms): 28 s on 4 vCPUs (AMD EPYC).", "icet and the learned potential PET-OMat, search for a special quasirandom structure, and its relaxation to start DFT from, 2 runs (64 atoms): 23 to 76 s each on 4 vCPUs (AMD EPYC).", "HSE06 single point with band energies (64 atoms, 2 k-points, bands at 2 k-points, spin-polarised): 5.8 min on 32 vCPUs (Intel Xeon).", "Together these used 14 vCPU-hours.", "Its runs, timed or not, include those on its pure end members."]}}